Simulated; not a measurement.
{"formula": "RuGa2", "space_group": "Fddd", "property": "relaxed structure and ground state", "method": {"name": "rev-vdW-DF2", "program": "VASP 6.6.1", "in_general": "The crystal is relaxed with density functional theory in VASP, a plane-wave PAW code, using rev-vdW-DF2, a nonlocal van der Waals functional, with spin. DFT starts from a learned potential's guess (PET-MAD or PET-OMat) where that lies near the starting structure, and from the starting structure too where the guess goes far. A few collinear magnetic orders are tried wherever a moment survives, and the relaxation keeps the starting symmetry unless such an order lowers it. All this is at 0 K, for perfectly ordered crystals, without zero-point energy, spin–orbit coupling or a Hubbard U. VASP gives the energies, forces and stresses, and our own optimiser moves the atoms and the cell, with the stress corrected for the finite cutoff."}, "structure": {"origin_choice": 2, "cell": {"a": 4.761, "b": 8.235, "c": 8.722}, "sites": [["Ru", "8a", 0.125, 0.125, 0.125], ["Ga", "16f", 0.125, 0.4553, 0.125]], "relaxed_in": "rev-vdW-DF2", "starting_structure": "a calculated one from the Materials Project", "before_relaxation": {"space_group": "Fddd", "origin_choice": 2, "cell": {"a": 4.727, "b": 8.189, "c": 8.69}, "sites": [["Ru", "8a", 0.125, 0.125, 0.125], ["Ga", "16f", 0.125, 0.4559, 0.125]]}}, "values": {"volume_Å3_per_atom": 14.25, "density_g_per_cm3": 9.34, "formation_energy_eV_per_atom": -0.363, "band_gap_eV": 0.11, "least_direct_gap_eV": 0.81, "magnetic_order": "none"}, "notes_on_the_results": {"notes": ["Relaxed RuGa₂: space group Fddd, 6 atoms in the primitive cell, 14.25 Å³ per atom, 9.34 g/cm³", "Neighbours: Ru has 10 Ga (4 at 2.57, 2 at 2.72 and 4 at 2.76 Å). Ga has 5 Ru (2 at 2.57, 1 at 2.72 and 2 at 2.76 Å) and 5 Ga (2 at 2.59, 2 at 2.72 and 1 at 2.79 Å). The shortest Ru–Ru distance is 3.23 Å.", "Formation energy: −0.363 eV per atom, from hcp Ru (space group P6_3/mmc) and α-Ga (space group Cmce).", "Magnetism: no moments survive from a start with parallel spins.", "Band gap (rev-vdW-DF2): 0.11 eV, indirect, from Γ to a point near k = (0.68, 0, 0). The least direct gap is 0.81 eV, at a point near k = (0, 0, 0.55). Here k is in the reciprocal axes of the conventional cell."]}, "run_times": {"this_calculation": ["VASP, rev-vdW-DF2 single point, 3 runs (6 atoms): from 32 s (63 k-points, spin-polarised, light settings) to 1.7 min (256 k-points) on 16 vCPUs (AMD EPYC), summing to 2.9 min.", "The learned potential PET-OMat, finite-difference Hessian to precondition DFT's relaxation (6 atoms): 10 s on 4 vCPUs (AMD EPYC).", "VASP, rev-vdW-DF2 relaxation (6 atoms, 5×5×5 k-mesh, 3 steps): 80 s on 16 vCPUs (AMD EPYC).", "VASP, rev-vdW-DF2 single point with band energies (6 atoms, 240 k-points, bands at 301 k-points): 2.2 min on 16 vCPUs (AMD EPYC).", "Together these used 1.7 vCPU-hours."]}}